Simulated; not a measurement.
{"material": "amorphous Al₈₄La₈Si₈ oxide", "nominal_atomic_percent": {"Al": 33.07, "La": 3.15, "O": 60.63, "Si": 3.15}, "how_its_cells_were_made": "The learned potential PET-MAD-S 1.6 cooled 6 melts of about 100 atoms (starting temperature 3100 to 3700 K) at 68 to 82 K/ps, with its pressure corrected to DFT's, to 45% of their starting temperature, and then to 300 K in a few ps. VASP, in r²SCAN+rVV10 without spin, then relaxed each glass's atoms and volume at 0 K. Springs kept the hot anions from pairing. So fast a quench leaves more disorder than a real glass has, and the composition may really crystallise or unmix.", "cells": 6, "density": {"method": "The volume that VASP's r²SCAN+rVV10 gave after the learned potential's quench.", "known_error": "It was 4% from the measured density (root mean square) in 45 oxide glasses and dense films.", "g_per_cm3": 3.47}, "thermal_conductivity": {"method": "Calculated by the harmonic theory of Allen and Feldman, in r²SCAN+rVV10 without spin, by our plane-wave PAW DFT code. That relaxed each cell's atoms again at its volume, to 0.003 eV/Å, and found its force constants by perturbation theory, at 500 eV and Γ. They were interpolated to 4×4×4 wavevectors, with the long-ranged forces of the Born charges. A mode's diffusivity sums its couplings to the others by the heat flux, and we gave that sum's delta function a Gaussian's standard deviation of 1.5 meV, which is four spacings of the lower half of the modes. The modes have Bose–Einstein statistics, and the structure is frozen at every temperature. Anharmonicity, the long free paths of sound waves, any electrons' heat and a film's interfaces are left out.", "known_error": "It usually reads low, and it failed its check on films. For about 55 bulk oxide glasses at room temperature, it gave a median 0.8 of the measured value, and 0.65 to 1.1 for eight in ten. About a quarter of those were measured as diffusivities, which we multiplied by our own heat capacities. For 19 oxide and nitride films the median was 0.8 too, but that range was 0.5 to 1.6, and it predicted the changes between one laboratory's films no better than assuming none. In–Zn and In–Ga–Zn oxides read 0.45 to 0.75, and no oxide of Hf or Zr could be checked. Other temperatures are nearly unchecked, and the cold values can be much lower still, as Si₃N₄'s was at 100 K.", "numerical_tests": "In tests on three to fourteen oxide cells each, other k-points, a higher cutoff or HSE06 moved the value at 300 K by under 2%. Twice the atoms moved Al₂O₃'s by 2%, and SiO₂'s by −1 ± 8%. VASP's force constants, with our own sum, agreed within 3% in two cells.", "at_300_k_w_per_m_k": 1.26, "its_standard_error_over_the_cells": 0.04, "by_cell_at_300_k_w_per_m_k": {"1": 1.36, "2": 1.23, "3": 1.37, "4": 1.17, "5": 1.17, "6": 1.23}, "thermal_diffusivity_at_300_k_mm2_per_s": 0.533, "by_temperature_w_per_m_k": {"100 K": 0.487, "150 K": 0.766, "200 K": 0.98, "250 K": 1.14, "300 K": 1.26, "400 K": 1.41, "500 K": 1.49, "600 K": 1.55}}, "minimum_thermal_conductivity": {"method": "Cahill and Pohl's formula, for comparison, with the speeds of sound from Voigt's averages of VASP's r²SCAN+rVV10 elastic constants. For those a learned potential proposed how the ions follow a strain.", "known_error": "For about 75 oxides and nitrides, the value at 300 K was a median 1.0 times the measured one, and 0.7 to 1.6 for eight in ten. Such cells' Young's moduli average about a fifth under the measured ones, so the speeds are probably a tenth low.", "longitudinal_and_transverse_speeds_km_per_s": [7.22, 3.98], "at_300_k_w_per_m_k": 1.3, "at_high_temperature_w_per_m_k": 1.7}, "thermodynamics": {"method": "Our harmonic sums over the same r²SCAN+rVV10 modes of our DFT code, at constant volume.", "known_error": "They weren't checked against measurements. They leave out anharmonicity, expansion, the glass transition and the configurational entropy.", "heat_capacity_j_per_g_k": {"100 K": 0.211, "150 K": 0.358, "200 K": 0.487, "250 K": 0.594, "300 K": 0.679, "400 K": 0.797, "500 K": 0.869, "600 K": 0.915}, "vibrational_entropy_at_300_k_j_per_k_and_mole_of_atoms": 14.1, "zero_point_energy_mev_per_atom": 89.5}, "vibrations": {"method": "Our sums over the same harmonic r²SCAN+rVV10 modes and Allen–Feldman diffusivities of our DFT code, with the cells pooled. A participation ratio is 1 where all atoms share a mode's energy equally.", "known_error": "They weren't checked against measurements. In four cells of various glasses, VASP's wavenumbers agreed within about 5 cm⁻¹ (root mean square). So small a cell describes the lowest band poorly, and overstates a localised mode's participation ratio.", "columns": ["per cent of the modes", "their mean diffusivity in mm²/s", "per cent of the conductivity at 300 K", "their mean participation ratio at Γ", "per cent of the infrared intensity at Γ, by the Born charges of every cell"], "by_wavenumber_per_cm": {"0 to 100": [3.7, 0.874, 9.3, 0.13, 0.7], "100 to 200": [11.4, 0.662, 20.8, 0.42, 2.4], "200 to 300": [14.4, 0.613, 22.5, 0.5, 4.9], "300 to 400": [14.2, 0.579, 18.9, 0.49, 9.6], "400 to 500": [12.0, 0.504, 12.0, 0.47, 10.2], "500 to 600": [11.1, 0.386, 7.2, 0.42, 14.1], "600 to 700": [10.2, 0.325, 4.5, 0.36, 18.5], "700 to 800": [9.2, 0.257, 2.6, 0.29, 17.9], "800 to 900": [7.3, 0.244, 1.5, 0.2, 11.5], "900 to 1000": [4.4, 0.191, 0.6, 0.11, 5.5], "1000 to 1100": [1.7, 0.111, 0.1, 0.04, 3.5], "1100 to 1200": [0.4, 0.091, 0.0, 0.03, 1.2]}}, "dielectric_response": {"method": "Perturbation theory in r²SCAN+rVV10 by our DFT code, on a shifted 2×2×2 mesh, with the ions' part from the harmonic modes at Γ. One soft mode can dominate that part in a cell, so these are medians over every cell.", "known_error": "These weren't themselves checked against measurements. In 356 oxide cells both constants were a median 2% above those of a method in VASP, whose static constant erred by about 25% against measured oxides. That one was 1.6 to 1.8 times too high for five of nine films with much La or Zr, and only 0.4 to 0.6 of the four highest measured constants, those of Nb₂O₅, SrTa₂O₆, LaLuO₃ and a bismuth borate.", "electronic_dielectric_constant": 2.89, "static_dielectric_constant": 9.56, "mean_born_charges_e": {"Al": 2.75, "La": 3.91, "O": -1.87, "Si": 3.12}}, "run_times": ["r²SCAN+rVV10 relaxation, perturbation theory with a field and Allen–Feldman sums in our DFT code, 6 runs (99 to 102 atoms): 340 to 407 s each on 16 vCPUs (AMD EPYC)."]}